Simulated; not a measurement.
{"formula": "Fe15O16", "space_group": "C2/m", "property": "refractive index and optical absorption", "method": {"name": "r²SCAN+U by independent particles, moved to HSE06's gap, without excitons, local fields, phonons or spin–orbit coupling", "program": "dft", "known_error": "We have no test on magnets, and in our tests on 54 other crystals with direct gaps over 1.2 eV, it missed the refractive index measured below the gap by 3% on average."}, "notes": ["In a magnet one shift for all transitions is crude, and those within an ion's own shell, which colour many such crystals, are missing.", "The onsets share the error of HSE06's gap. In our tests on 44 magnetic insulators of 3d metals, HSE06 missed the measured gap, mostly an edge of absorption, by 0.7 eV on average, and was usually too wide.", "Coordinates of k are in the reciprocal axes of the conventional cell.", "The remaining notes are on the crystal's structure and ground state.", "In our tests on oxides, the gap in r²SCAN with a U missed measured ones by 0.5 eV on average, and was about as often too wide as too narrow.", "r²SCAN+U can choose the wrong magnetic order, or give one to a crystal that really has none.", "With a U, an order of the d orbitals can distort a crystal far more than it really does."], "caution": "The crystal's structure or ground state is in some doubt; see the notes after the results.", "structure": {"cell": {"a": 10.532, "b": 6.138, "c": 10.669, "beta": 107.6}, "sites": [["Fe", "2a", 0, 0, 0], ["Fe", "2b", 0, 0.5, 0], ["Fe", "2c", 0, 0, 0.5], ["Fe", "4e", 0.25, 0.25, 0], ["Fe", "4i", 0.246, 0, 0.7447], ["Fe", "4i", 0.2495, 0, 0.2338], ["Fe", "4i", 0.3173, 0, 0.467], ["Fe", "8j", 0.0026, 0.249, 0.2557], ["O", "4i", 0.1157, 0, 0.8568], ["O", "4i", 0.1257, 0, 0.3806], ["O", "4i", 0.3801, 0, 0.12], ["O", "4i", 0.3845, 0, 0.6513], ["O", "8j", 0.1299, 0.2392, 0.1189], ["O", "8j", 0.1322, 0.2614, 0.6268]], "relaxed_in": "r²SCAN+U (U = 2.5 eV on Fe)", "starting_structure": "a calculated one from the Materials Project"}, "values": {"refractive_index_at_long_wavelengths": 2.23, "electronic_permittivity": 4.98, "refractive_index_at_589_nm": 2.38, "refractive_index_at_589_nm_by_polarisation": {"at 4° from a": 2.28, "along b": 2.29, "nearly perpendicular to the ab plane": 2.56}, "birefringence_at_long_wavelengths": 0.166, "birefringence_at_589_nm": 0.277, "abbe_number": null, "onset_of_direct_absorption_at_1_per_μm_eV": 2.59, "onset_above_band_gap_eV": 0.57, "onset_of_direct_absorption_at_10_per_μm_eV": 2.85, "direct_absorption_at_589_nm_per_μm": 0, "efficiency_of_an_ideal_solar_cell_0.5_μm_thick_by_direct_absorption_percent": 9.0}, "ground_state": {"method": "r²SCAN+U", "program": "dft", "energy_above_hull_meV_per_atom": 57, "magnetic_order": "ferrimagnetic"}, "notes_on_the_results": {"notes": ["Every transition is moved up by 0.56 eV, which makes the least direct gap 2.10 eV, as in HSE06. The band gap in HSE06 is 2.01 eV, and without a phonon or the flip of a spin nothing is absorbed between the two.", "The transition across r²SCAN+U's least direct gap, at a point near k = (0.6, 0, 0.08), is forbidden or nearly so: its Kane energy 2|p|²/m is under 0.01 eV. No transition at that point up to 3.0 eV higher has a mean Kane energy of 1 eV.", "Direct absorption that is under 1 per μm, but can still matter in a thick piece, begins at the least direct gap of 2.10 eV.", "Some polarisation reaches 1 per μm at 2.54 eV, and at 2.91 eV all of them do, a spread of 0.37 eV. The first polarisation lies perpendicular to the ab plane and the last along b, 90° apart.", "Up to 9 eV, the mean ε₂, smoothed by 0.1 eV, has peaks of 3.6 at 4.1 eV and 5.2 at 6.2 eV.", "The mean index rises by 0.2041 from 656 to 486 nm, for an Abbe number of 6.8, which doesn't count, since the crystal absorbs at or near those wavelengths.", "Sunlight (AM1.5G) offers 14.3 mA/cm² above the band gap of 2.01 eV, of which a film 500 nm thick on a mirror, with no reflection at its front, absorbs 5.8 by direct transitions. With only the radiative loss of a perfect absorber with that gap, a film's efficiency would be 9.0%.", "The remaining notes are on the crystal's structure and ground state.", "The crystal's relaxation began in space group R-3m with 31 atoms in the primitive cell, and didn't keep that symmetry.", "The lowest calculated mixture of competing phases rests on the fitted energy of Fe, with which that metal's compounds are usually off by 0.1 eV for each of its atoms, and seldom by over 0.3. Alloys and other metal-rich compounds of Fe are left out in r²SCAN+U, and one of them might lower the mixture."]}, "run_times": {"this_property": ["HSE06 single point with band energies (31 atoms, 24 k-points, bands at 6 k-points, spin-polarised): 2.9 min on 16 vCPUs (AMD EPYC).", "r²SCAN+U single point with independent-particle optics (31 atoms, 108 k-points, 322 bands, k·p interpolation between the k-points, spin-polarised): 2.6 min on 16 vCPUs (AMD EPYC).", "r²SCAN+U single point with independent-particle optics (31 atoms, 108 k-points, 1 k-point for the optics, 117 empty bands, spin-polarised): 2.9 min on 16 vCPUs (AMD EPYC).", "Together these used 2.2 vCPU-hours."]}}